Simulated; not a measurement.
{"formula": "Ba2Mg(BO3)2", "space_group": "R-3m", "property": "relaxed structure and formation energy", "method": {"name": "r²SCAN", "program": "dft", "known_error": "On oxides and halides in our tests, it missed measured formation enthalpies by 0.07 eV per atom and volumes by 1% on average. Its competing phases and elements may have used one too. Put on one zero, their energies agreed within 0.13 meV per atom in nine of ten, but about one magnetic run in fifty ended in another state."}, "notes": ["The hull is built from a list of measured and predicted phases of these elements, in the same method. Most of those were relaxed by a learned potential and then loosely by DFT, which in a few left the potential's cell as it was.", "The formation energy is relative to bcc Ba, hcp Mg, α-rhombohedral B and O₂ molecules.", "Our list of phases has no other structure of this formula, so none was compared.", "The gap in r²SCAN is typically 20 to 30% too narrow, by our tests."], "structure": {"cell": {"a": 5.352, "c": 16.565}, "sites": [["Ba", "6c", 0, 0, 0.2238], ["Mg", "3a", 0, 0, 0], ["B", "6c", 0, 0, 0.4101], ["O", "18h", 0.1495, 0.8505, 0.5908]], "relaxed_in": "r²SCAN", "before_relaxation": {"source": "a calculated one from the Open Quantum Materials Database", "space_group": "C2/m", "cell": {"a": 9.382, "b": 5.31, "c": 6.261, "beta": 118.53}, "sites": [["Ba", "4i", 0.2159, 0, 0.6756], ["Mg", "2a", 0, 0, 0], ["B", "4i", 0.4228, 0, 0.2278], ["O", "4i", 0.2645, 0, 0.1906], ["O", "8j", 0.0018, 0.2736, 0.2418]]}}, "values": {"formation_energy_eV_per_atom": -3.015, "energy_above_hull_meV_per_atom": 0, "cohesive_energy_eV_per_atom": 6.22, "band_gap_eV": 5.59, "gap_is_direct": false, "least_direct_gap_eV": 5.61, "density_g_per_cm3": 5.05, "volume_Å3_per_atom": 12.45, "magnetic_order": "none", "dimensions_of_bonding": 3, "is_polar": false, "nearest_neighbours_Å": {"B–O": 1.39, "Mg–O": 2.12, "Ba–O": 2.74}, "neighbours": {"Ba": "12 O (6 at 2.74, 3 at 2.98 and 3 at 3.37 Å) [distorted BaO₁₂ cuboctahedron]", "Mg": "6 O at 2.12 Å [MgO₆ octahedron]", "B": "3 O at 1.39 Å", "O": "1 B at 1.39 Å, 1 Mg at 2.12 Å and 4 Ba (2 at 2.74, 1 at 2.98 and 1 at 3.37 Å)"}, "shortest_distances_of_other_pairs_Å": {"Ba–B": 3.08, "Ba–Mg": 3.58, "Ba–Ba": 3.62}, "lowest_mixture_of_other_formulas": [{"formula": "Ba3(BO3)2", "space_group": "C2/c", "share_of_atoms": 0.5, "formation_energy_eV_per_atom": -3.026, "structure_is_from": "our own calculations"}, {"formula": "BaMgB2O5", "space_group": "P2_1/c", "share_of_atoms": 0.409, "formation_energy_eV_per_atom": -2.932, "structure_is_by_analogy": true}, {"formula": "MgO", "space_group": "Fm-3m", "share_of_atoms": 0.091, "formation_energy_eV_per_atom": -2.973, "structure_is_from": "the Materials Project"}], "energy_above_that_mixture_meV_per_atom": -32}, "measured": ["Measured at an unlisted temperature: a = 5.343 Å and c = 16.520 Å (Akella and Keszler, Materials Research Bulletin, 1995; COD 1510685). The relaxed volume is 0.6% larger. In the measured cell, the relaxed fractional coordinates put every atom within 0.01 Å of its measured place.", "Measured: volume 12.38 Å³/atom (diffraction)."], "notes_on_the_results": {"notes": ["DFT reaches this structure both by itself and after a learned potential has taken the relaxation's first steps. No distortion of lower symmetry was looked for, except any that an order of spins or orbitals brings, so the crystal may be unstable against one.", "The crystal's relaxation began in space group C2/m with 11 atoms in the primitive cell, and ended within 0.03 Å of the higher symmetry of space group R-3m.", "Through its 12 O, Ba shares faces with 6 Ba, 4 Mg and 1 B, edges with 3 B, and corners with 12 Ba and 3 B. Through its 6 O, Mg shares faces with 8 Ba, and corners with 6 B. Through its 3 O, B shares a face with 1 Ba, edges with 3 Ba, and corners with 3 Ba and 3 Mg.", "The relaxed crystal is itself among the listed phases, one from the Materials Project, and the Materials Project or the COD lists a sample in its space group.", "No moments survive from a start with parallel spins.", "The band gap is indirect, from Γ to a point near k = (0.15, 0.01, 0.02). At their nearest, the two edges' k-points lie 0.21 Å⁻¹ apart. The least direct gap lies at Γ. Here k is in the reciprocal axes of the conventional cell."]}, "run_times": {"relaxation_and_ground_state": ["The learned potential PET-MAD, first guess at the structure, which DFT may not use (11 atoms): 10 s on 4 vCPUs (Intel Xeon).", "r²SCAN single point, 2 runs (11 atoms, 72 k-points, spin-polarised): 10 to 15 s each on 4 vCPUs (AMD EPYC).", "r²SCAN relaxation, 3 runs (11 atoms): from 12 s (48 k-points, 5 steps) to 23 s (72 k-points, 9 steps) on 4 vCPUs (AMD EPYC), summing to 56 s.", "r²SCAN relaxation (11 atoms, 288 k-points, 2 steps): 9 s on 16 vCPUs (AMD EPYC).", "r²SCAN single point with band energies (11 atoms, 72 k-points, bands at 142 k-points): 9 s on 16 vCPUs (AMD EPYC).", "r²SCAN single point with band energies, 2 runs (11 atoms, 72 k-points): 8 s (bands at 15 k-points) and 10 s (bands at 26 k-points) on 4 vCPUs (AMD EPYC).", "Together these used 12 vCPU-minutes."]}}